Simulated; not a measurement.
{"formula": "FeCuGe", "space_group": "P4/nmm", "property": "Bader charges", "method": {"name": "r²SCAN, with Bader's analysis of the density", "program": "our DFT code", "known_error": "In our tests on over 100 crystals, our DFT code's and VASP's mean charges of an element differed by 0.01 e in the median, and by about 0.3 e at most, in perchlorates, where our DFT code's match a calculation with all the electrons."}, "notes": ["A Bader charge is not an oxidation state: in a salt it's usually smaller, and in an alloy it also counts how the atoms share the space.", "Our own script averages the atoms' charges, and gives any maximum of the density on a bond between two like atoms of a non-metal or metalloid to those atoms.", "Electrons between the atoms, as in an electride, count as an atom's unless the density has a maximum there.", "The remaining notes are on the crystal's structure and ground state.", "r²SCAN puts the magnetic metals Cr, Fe and Co too low in energy beside many of their compounds, so one that has been made can seem unstable, most of all where that element is among its competing phases.", "r²SCAN can give a metal moments that are too large, or that the real one lacks, and can choose the wrong order."], "structure": {"origin_choice": 2, "cell": {"a": 3.61, "c": 6.13}, "sites": [["Fe", "2a", 0.75, 0.25, 0], ["Cu", "2c", 0.25, 0.25, 0.3094], ["Ge", "2c", 0.25, 0.25, 0.7043]], "relaxed_in": "r²SCAN", "starting_structure": "a calculated one from the Alexandria database"}, "values": {"mean_charges_e": {"Fe": 0.24, "Cu": -0.04, "Ge": -0.2}, "mean_basin_volumes_Å3": {"Fe": 11.2, "Cu": 12.5, "Ge": 16.3}}, "ground_state": {"method": "r²SCAN", "program": "our DFT code", "energy_above_hull_meV_per_atom": 94, "magnetic_order": "ferromagnetic"}, "run_times": {"this_property": ["Our DFT code, r²SCAN single point with Bader charges (6 atoms, 1,152 k-points, spin-polarised): 37 s on 4 vCPUs (AMD EPYC)."]}}